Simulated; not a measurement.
{"formula": "Th2Au", "space_group": "I4/mcm", "property": "Bader charges", "method": {"name": "r²SCAN, with Bader's analysis of the density", "program": "our DFT code", "known_error": "In our tests on over 100 crystals, our DFT code's and VASP's mean charges of an element differed by 0.01 e in the median, and by about 0.3 e at most, in perchlorates, where our DFT code's match a calculation with all the electrons."}, "notes": ["A Bader charge is not an oxidation state: in a salt it's usually smaller, and in an alloy it also counts how the atoms share the space.", "Our own script averages the atoms' charges, and gives any maximum of the density on a bond between two like atoms of a non-metal or metalloid to those atoms.", "Electrons between the atoms, as in an electride, count as an atom's unless the density has a maximum there.", "The values leave out spin–orbit coupling."], "values": {"mean_charges_e": {"Th": 0.74, "Au": -1.49}, "mean_basin_volumes_Å3": {"Th": 28.9, "Au": 26.0}}, "structure": {"cell": {"a": 7.461, "c": 6.03}, "sites": [["Th", "8h", 0.1573, 0.6573, 0], ["Au", "4a", 0, 0, 0.25]], "relaxed_in": "r²SCAN", "starting_structure": "a measured one from the Crystallography Open Database"}, "ground_state": {"method": "r²SCAN", "program": "our DFT code", "energy_above_hull_meV_per_atom": 0, "magnetic_order": "none"}, "run_times": {"this_property": ["Our DFT code, r²SCAN single point with Bader charges (6 atoms, 8×8×8 k-mesh): 12 s on 4 vCPUs (AMD EPYC)."]}}